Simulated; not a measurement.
{"formula": "C15H19NO4", "space_group": "P-1", "property": "effective masses", "method": {"name": "r²SCAN+rVV10 without spin–orbit coupling or phonons, as the bare bands' conductivity masses, averaged over each edge's carriers at 300 K", "program": "The DFT code and BoltzTraP2 26.3.1"}, "notes": ["A carrier's mass is the harmonic mean over directions.", "The distance to the next band is the least at one k-point, among the states within 0.1 eV of the edge.", "A density-of-states mass gives the effective density of states at 300 K, and can lie under the conductivity mass where a band isn't parabolic.", "Values are capped at 50 mₑ. A heavier mass is only rough, and the interpolation's noise can make it far too light.", "Coordinates of k are in the reciprocal axes of the conventional cell.", "The remaining notes are on the crystal's structure and ground state.", "In a crystal of molecules, the gap in r²SCAN+rVV10 was typically 35 to 45% narrower than by G₀W₀ in our tests."], "values": {"electron_mass_mₑ": 15, "electron_masses_by_direction_mₑ": {"at 14° from [011]": 8.3, "at 3° from [1−11]": 18, "at 22° from the normal to the bc plane": 36}, "electron_density_of_states_mass_mₑ": 11, "effective_density_of_conduction_states_at_300_K_per_cm3": 9.4e+20, "conduction_bottom_at": "Γ", "distance_to_the_next_conduction_band_eV": 0.0, "hole_mass_mₑ": 6.5, "hole_masses_by_direction_mₑ": {"along b": 2.2, "at 19° from the normal to the bc plane": "over 50", "at 10° from [10−1]": "over 50"}, "hole_density_of_states_mass_mₑ": 8.7, "effective_density_of_valence_states_at_300_K_per_cm3": 6.5e+20, "valence_top_at": "zone-boundary point k = (0.5, −0.5, 0)", "distance_to_the_next_valence_band_eV": 0.25}, "structure": {"cell": {"a": 7.205, "b": 8.173, "c": 11.488, "alpha": 100.84, "beta": 97.22, "gamma": 104.3}, "sites": [["C", "2i", -0.0054, 0.1835, 0.0836], ["C", "2i", 0.0176, 0.6255, 0.183], ["C", "2i", 0.0806, 0.7975, 0.4407], ["C", "2i", 0.077, 0.2781, 0.0028], ["C", "2i", 0.1137, 0.1514, 0.1763], ["C", "2i", 0.1431, 0.6374, 0.3971], ["C", "2i", 0.1948, 0.6261, 0.2709], ["C", "2i", 0.279, 0.3414, 0.0187], ["C", "2i", 0.2934, 0.9513, 0.8519], ["C", "2i", 0.3128, 0.6241, 0.4871], ["C", "2i", 0.3152, 0.2136, 0.1896], ["C", "2i", 0.3879, 0.7556, 0.269], ["C", "2i", 0.3978, 0.3088, 0.1119], ["C", "2i", 0.4471, 0.2538, 0.6369], ["C", "2i", 0.5002, 0.761, 0.4884], ["H", "2i", 0.0252, 0.0899, 0.4337], ["H", "2i", 0.0168, 0.5283, 0.3926], ["H", "2i", 0.0513, 0.0752, 0.2362], ["H", "2i", 0.1956, 0.7577, 0.0873], ["H", "2i", 0.2129, 0.4957, 0.2438], ["H", "2i", 0.2475, 0.0665, 0.8418], ["H", "2i", 0.259, 0.858, 0.7648], ["H", "2i", 0.2752, 0.6336, 0.577], ["H", "2i", 0.331, 0.4946, 0.4583], ["H", "2i", 0.3401, 0.4135, 0.9563], ["H", "2i", 0.315, 0.152, 0.6357], ["H", "2i", 0.3713, 0.8871, 0.2847], ["H", "2i", 0.4069, 0.1867, 0.2616], ["H", "2i", 0.4282, 0.7261, 0.1801], ["H", "2i", 0.3803, 0.2515, 0.4485], ["H", "2i", 0.4489, 0.9883, 0.8866], ["H", "2i", 0.4125, 0.3772, 0.6642], ["H", "2i", 0.4453, 0.6413, 0.8763], ["H", "2i", 0.4827, 0.89, 0.5222], ["O", "2i", 0.0142, 0.8001, 0.5427], ["O", "2i", 0.0896, 0.9158, 0.3874], ["O", "2i", 0.1474, 0.444, 0.8034], ["O", "2i", 0.2028, 0.873, 0.9386], ["N", "2i", 0.055, 0.7016, 0.0896]], "relaxed_in": "r²SCAN+rVV10", "starting_structure": "a measured one from the Crystallography Open Database"}, "ground_state": {"method": "r²SCAN+rVV10", "program": "dft", "energy_above_hull_meV_per_atom": 141, "magnetic_order": "none"}, "notes_on_the_results": {"notes": ["Holes, whose edge lies at the zone-boundary point k = (0.5, −0.5, 0): 2.17 mₑ along b, 430 at 19° from the normal to the bc plane and 800 at 10° from [10−1], with a harmonic mean of 6.45. Their density-of-states mass, with all bands and valleys, is 8.75 mₑ. At the edge's own wavevector, the next band lies 0.49 eV lower. Among the states within 0.1 eV of the edge, that vertical distance falls to about 0.25 eV.", "The remaining notes are on the crystal's structure and ground state.", "Its volume ends 6% smaller than in the measured structure from which it began. The calculation leaves out thermal and zero-point expansion."], "on_the_method": {"known_error": "We have no test on crystals of molecules or on bands as narrow as its electrons' and holes', whose masses depend strongly on the functional, and whose real carriers often hop as small polarons."}}, "run_times": {"this_property": ["r²SCAN+rVV10 single point with band energies, 5 runs (78 atoms, 18 k-points): from 18 s (bands at 28 k-points) to 54 s (bands at 320 k-points) on 16 vCPUs, summing to 3.0 min.", "BoltzTraP2, band interpolation and Boltzmann transport (78 atoms, 6 bands, 333 irreducible k-points): 5 s on 4 vCPUs (AMD EPYC).", "Together these used 48 vCPU-minutes."]}}